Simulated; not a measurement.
{"formula": "RhGeTe", "space_group": "Pbca", "property": "point defect", "of": {"defect": "Se on Te's site"}, "method": {"name": "r²SCAN supercell at one k-point, searched from several starting structures in PBEsol, corrected for its size, and set against HSE06's band edges", "program": "VASP 6.6.1, with our DFT code for the band edges and the permittivity, and pydefect 0.10.1 for the correction", "known_error": "This sort of defect wasn't checked systematically, but donors' levels deeper than 0.1 eV were 0.4 eV from measured ones on average, and anion vacancies' 0.6 eV; formation energies were 0.5 eV off for Schottky and Frenkel pairs, nearly all in halides, and a like calculation of neutral oxygen vacancies was 0.8 eV off."}, "notes": ["Charges from +2 to −2 were calculated, in a supercell of 96 atoms whose images lie 12.8 Å apart. There, at one mean-value k-point, away from Γ, VASP relaxed 15 defect structures with PBEsol, and then, with r²SCAN, the best at each charge that the defect held. A relaxation stops, often at its first step in the second functional, once it is predicted to gain under 4 meV more in the first or 8 meV in the second, and that gain is counted. One that runs out of steps may have up to 50 meV left. The size correction (after Kumagai and Oba) uses a static permittivity of 26 to 29 by axis, from our DFT code's perturbation theory with r²SCAN. That functional gives this crystal a direct gap of only 0.49 eV, so the permittivity is a rough one, from a coarse k-mesh that avoids the points of high symmetry.", "An electron that might trap itself beside it wasn't sought. Only the nearest neighbours are listed, so longer bonds may be left out."], "caution": "The crystal's structure or ground state is in some doubt; see the notes after the results.", "structure": {"cell": {"a": 6.39, "b": 6.423, "c": 11.611}, "sites": [["Rh", "8c", 0.0035, 0.1126, 0.1105], ["Ge", "8c", 0.1549, 0.7322, 0.5699], ["Te", "8c", 0.1161, 0.5022, 0.8261]], "relaxed_in": "r²SCAN", "starting_structure": "a calculated one from the Materials Project"}, "values": {"host_band_gap_eV": 0.66, "stable_charges": [0], "transition_levels": [], "formation_energy_with_fermi_level_at_valence_band_top_eV": {"0": 0.15}, "formation_energy_with_fermi_level_in_mid_gap_eV": 0.15, "growth_for_these_energies": {"favours_the_defect": "most", "chemical_potentials_from_elements_at_0_K_eV": {"Se": -0.48, "Te": -0.3}, "in_equilibrium_with": ["solid RhGeSe (structure by analogy)"]}}, "ground_state": {"method": "r²SCAN", "program": "our DFT code", "energy_above_hull_meV_per_atom": 0, "magnetic_order": "none"}, "notes_on_the_results": {"notes": ["Aligned by the mean electrostatic potential, HSE06's valence-band top lies 0.21 eV below r²SCAN's, and its conduction-band bottom 0.08 eV above r²SCAN's, whose gap is 0.37 eV with the supercell's settings. These values leave out spin–orbit coupling, which hardly changes the ground state's gap. Unless it is said below, a deep level stays put while those edges move, so its depth changes by that edge's shift.", "The defect is neutral at every Fermi level, with no level in the gap.", "At a charge of 0, it has 1 Ge at 2.63 Å and 3 Rh at 2.66 Å, where Te had 3 Rh at 2.70 Å and 1 Ge at 2.73 Å.", "The remaining notes are on the crystal's structure and ground state.", "The ground state's band edges weren't searched for again with spin–orbit coupling, so its gap with that may be too wide.", "In r²SCAN, a gap as narrow as this crystal's is often half the real one, or less."]}, "run_times": {"this_property": ["Our DFT code, r²SCAN single point (24 atoms, 18 k-points): 15 s on 4 vCPUs (Intel Xeon 6975P-C).", "Our DFT code, HSE06 single point with band energies (24 atoms, 54 k-points, bands at 5 k-points): 7.0 min on 32 vCPUs (AMD EPYC).", "Our DFT code, HSE06 single point (24 atoms, 54 k-points): 3.8 min on 32 vCPUs (AMD EPYC).", "Our DFT code, r²SCAN single point with band energies (24 atoms, 75 k-points, bands at 4 k-points): 35 s on 4 vCPUs (Intel Xeon 6975P-C).", "Our DFT code, r²SCAN DFPT permittivity and Born charges with their ground state (24 atoms, 18 k-points): 9.4 min on 16 vCPUs (AMD EPYC).", "Our DFT code, r²SCAN DFPT Γ-point phonons with their ground state (24 atoms, 18 k-points): 90 min on 16 vCPUs (AMD EPYC).", "pydefect, finite-size charge corrections, 12 runs: 2 to 4 s each on 4 vCPUs (AMD EPYC), summing to 36 s.", "Its runs, timed or not, include those on the perfect crystal, and any on an element, but not those behind its hull of competing phases."]}}